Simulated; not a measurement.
{"step": "Ni(CH2CHCH2)(Cp)* → Ni(cyclo[CCHCHCHCH])(CH2CHCH2)* + H*", "abbreviations": {"Cp": "cyclopentadienyl, C5H5"}, "face": "NiAl(110)", "about": "Part of a network of reactions for the thermal atomic layer deposition of NiAl on itself. The slab was cut from the crystal at rev-vdW-DF2's lattice (a = 2.881 Å), and is 6.2 Å thick, with its lowest 50% of atoms held and Al and Ni outermost. In rev-vdW-DF2 it had the lowest surface energy of 8 endings of 5 low-index faces that aren't polar, each in its smallest cell, at chemical potentials midway between those of the film's equilibria with its two neighbouring solids. In rev-vdW-DF2's tests of this slab with Cl, CO and an adatom, a finer k-mesh than the energies' moved an energy of adsorption by up to 0.02 eV (1.2%), a wider cell (where the site was the same) by 0.01 eV (1.1%), and more held layers by 0.04 eV (2.9%), where the percentages are of those energies' mean size.", "method": "Plane-wave PAW DFT in our DFT code. rev-vdW-DF2 made the structures and vibrations, from starts that learned potentials proposed, and r²SCAN+rVV10, optB88-vdW and RPBE are single points on those structures. optB88-vdW is close kin to rev-vdW-DF2, so their agreement shows little, and RPBE has no dispersion, so it binds large fragments too weakly. A star marks what is adsorbed. Each fragment is alone in its cell on a clean face, where a film that grows is crowded and rough. Energies are electronic, with no zero-point energy unless they say so. The slab is Al32Ni32, with its lowest 32 atoms held, in a cell of 0.94 nm² by 27.5 Å, with a dipole correction. Its k-mesh is 2×2 shifted for structures and 3×3 for energies, which are extrapolated from a Gaussian smearing of 0.2 eV. Each energy had a search for lower electronic states. rev-vdW-DF2's also tested for a magnet, and the other methods have spin only where it found one. Wavenumbers are with the slab held still, so by the reduced mass the stretch of a bond to one of its atoms is too low, by up to about half where that atom is much the lighter. Reactants and products are each at their lowest found, and apart, from runs that aren't among those timed here. For a metal complex that any cycle doses, a whole silane, H2, O2, O3 and N2O, that is only among the forms in which it lands from the gas. Free molecules and solids were relaxed in rev-vdW-DF2 too, in cells and meshes of their own, and each method has one cutoff for them and the slab. Atoms count as bonded within 1.22 times the sum of their covalent radii plus 0.1 Å, and hollows of different stacking aren't told apart.", "search": "The learned potential PET-MAD began 18 scans and 40 guesses with the bonds half made, and refined the lowest, which it also tried at 24 other places. Another learned potential climbed from 32 copies of the lowest tops. DFT tried 4 of the lowest paths, and a lower one may exist. Moves between sites and conformers are taken to be faster than the step. One calculator jumped between all these structures, which is the likely cause of any warning on its trajectory's energy.", "known_errors": ["Against 15 barriers of small molecules on Ru, Rh, Ir and NiAl, derived from measurements (three are those of functionals that match molecular beams, one of them RPBE), the mean absolute error was 0.41 eV (46% of the mean size) in rev-vdW-DF2, 0.50 (55%) in r²SCAN+rVV10, 0.35 (39%) in optB88-vdW and 0.16 (18%) in RPBE. On average rev-vdW-DF2 put the 7 from the gas 0.56 eV (77%) too low, the 5 splittings on the surface 0.29 eV (31%) too low and the 3 recombinations 0.28 eV (22%) too high. In rev-vdW-DF2, 29 differences between them of over 0.2 eV (0.87 on average) were 58% off, and 86% had the right sign. So rev-vdW-DF2 missed our pass mark (0.2 eV and 25%, with differences under 50% off and 85% right in sign). RPBE met it. Trends between faces are barely tested. No measured case had a halogen, a precursor or a large ligand, or was on Mo or a silicide.", "In all 26 whole reactions that were checked against tabulated enthalpies (of metal halides, carbonyls and RuO₄), all four methods put the way from the gaseous precursor to the film too far uphill, by a mean 1.6 to 1.9 eV a molecule (47% to 57% of the mean size). Their spread doesn't show this error, and how it's shared among the steps is unknown.", "A random 162 steps were searched again on PET-MAD alone, about three times as hard and from another seed. In rev-vdW-DF2 its top was over 0.1 eV lower (about 14% of a typical barrier) in 24, and that much higher in 11. Only 10 of the lower ones were converged saddles that lead to the products, and those were at most 0.5 eV lower.", "As a test of the program alone, VASP made r²SCAN+rVV10 single points on the same structures for 1099 steps of smaller fragments without spin. Its barriers differed from our DFT code's by a mean 0.004 eV (0.6% of their mean size), and by at most 0.03."], "outcome": "The top is a saddle that was converged on DFT's forces, with a negative curvature along its mode. DFT relaxations from its two sides gave the structures before and after it. Those could stop at 0.05 eV/Å, so either may be a shelf and no true minimum.", "top_above_the_reactants_eV": {"rev-vdW-DF2": 0.79, "r²SCAN+rVV10": 0.69, "optB88-vdW": 0.89, "RPBE": 1.32, "range": "0.63 eV, 68% of their mean size (0.20 eV without RPBE)"}, "top_above_the_free_molecule_eV": {"rev-vdW-DF2": 0.19, "r²SCAN+rVV10": 0.02, "optB88-vdW": 0.2, "RPBE": 1.5, "range": "1.48 eV, 310% of their mean size (0.18 eV without RPBE)", "signs": "too near zero to tell"}, "reaction_energy_eV": {"rev-vdW-DF2": -0.82, "r²SCAN+rVV10": -1.05, "optB88-vdW": -0.65, "RPBE": 0.15, "range": "1.20 eV, 180% of their mean size (0.40 eV without RPBE)", "signs": "differ, but only by RPBE's"}, "rates": {"about": "By transition-state theory, at kT/h over the highest in free energy of the top and the two sides, with no tunnelling, diffusion or count of equivalent paths. Where two fragments meet, a constant is per site, and is to be multiplied by both coverages. The adsorbate's atoms vibrate harmonically on a rigid slab, with imaginary modes and those under 50 cm⁻¹ raised to that, which understates the entropy of what is loosely bound.", "°C": [200, 300, 400], "forward": {"rev-vdW-DF2_zero_point_change_to_the_top_eV": -0.17, "rev-vdW-DF2_prefactor_over_the_top_at_300_°C_per_s": "5.3e+11", "log10_rate_constant_per_s": {"rev-vdW-DF2": [5.0, 6.2, 7.1], "r²SCAN+rVV10": [6.1, 7.1, 7.9], "optB88-vdW": [3.9, 5.3, 6.3], "RPBE": [-0.6, 1.6, 3.1], "range": [6.7, 5.5, 4.8], "range_without_RPBE": [2.2, 1.8, 1.6]}}, "backward": {"rev-vdW-DF2_zero_point_change_to_the_top_eV": 0.02, "rev-vdW-DF2_prefactor_over_the_top_at_300_°C_per_s": "1.5e+13", "log10_rate_constant_per_s": {"rev-vdW-DF2": [-4.2, -1.2, 1.0], "r²SCAN+rVV10": [-5.6, -2.3, 0.0], "optB88-vdW": [-3.5, -0.5, 1.5], "RPBE": [0.4, 2.7, 4.2], "range": [6.0, 5.0, 4.2], "range_without_RPBE": [2.1, 1.8, 1.5]}}, "from_the_gas": {"about": "Of an ideal gas that is trapped at every collision, and then either leaves or takes this step, on 15 sites a nm².", "collisions_per_site_and_s_at_10_Pa": [6300.0, 5700.0, 5300.0], "log10_chance_per_collision": {"rev-vdW-DF2": [-5.8, -5.5, -5.3], "r²SCAN+rVV10": [-4.0, -4.1, -4.0], "optB88-vdW": [-5.9, -5.6, -5.4], "RPBE": [-19.8, -17.1, -15.1], "range": [15.8, 13.0, 11.1], "range_without_RPBE": [1.9, 1.5, 1.4]}}}, "in_rev-vdW-DF2": {"apart": {"Ni(CH2CHCH2)(Cp)*": "no bond to the slab", "Ni(cyclo[CCHCHCHCH])(CH2CHCH2)*": "Ni to 2 Al and 2 Ni; C to 1 Ni (×3); C to 1 Al", "H*": "H to 1 Al and 2 Ni"}, "along_the_path": {"before": {"eV_against_the_top_on_the_structures_mesh": -0.77, "parting_C18–H19_Å": 1.09, "bonded": "no bond to the slab"}, "top": {"eV_against_the_top_on_the_structures_mesh": 0.0, "parting_C18–H19_Å": 1.47, "bonded": "C to 1 Al and 1 Ni; H to 1 Ni"}, "after": {"eV_against_the_top_on_the_structures_mesh": -0.79, "parting_C18–H19_Å": 2.77, "bonded": "C to 1 Al and 1 Ni; H to 1 Al and 2 Ni"}}, "at_the_top": {"bonds_to_the_slab_Å": {"C18–Ni(s)": [2.04], "C18–Al(s)": [2.46], "H19–Ni(s)": [1.52]}, "own_bonds_Å": {"Ni1–C2": 2.02, "Ni1–C5": 1.97, "C2–C5": 1.41, "Ni1–C7": 2.02, "C5–C7": 1.41, "Ni1–C10": 2.09, "Ni1–C12": 2.09, "C10–C12": 1.43, "Ni1–C14": 2.07, "C12–C14": 1.42, "Ni1–C16": 2.1, "C14–C16": 1.43, "Ni1–C18": 2.25, "C10–C18": 1.46, "C16–C18": 1.45}, "bader_charge_e": -0.32, "bader_charges_e": {"Ni1": 0.52, "C2": -0.12, "C5": -0.08, "C7": -0.13, "C10": -0.12, "C12": -0.09, "C14": -0.1, "C16": -0.13, "C18": -0.42}, "work_function_eV": {"clean": 4.89, "with_it": 3.46}, "d_band_centre_of_the_bonded_atoms_when_clean_eV": -1.53, "largest_move_of_a_slab_atom_Å": 0.22, "wavenumbers_cm-1": "699i 40 42 59 69 87 139 140 201 216 288 312 325 367 388 434 484 543 564 580 719 743 780 813 815 819 850 880 897 904 912 950 988 1007 1015 1045 1092 1150 1191 1204 1258 1311 1362 1373 1399 1451 1477 1775 2945 3013 3016 3082 3090 3095 3100 3127 3142", "structure_Å": "Ni1 0.00 0.00 3.16; C2 0.40 1.85 3.86; H3 0.44 1.70 4.95; H4 1.23 2.42 3.43; C5 -0.83 1.78 3.17; H6 -0.92 2.27 2.19; C7 -1.79 0.83 3.58; H8 -1.93 0.60 4.65; H9 -2.63 0.61 2.93; C10 -0.30 -2.05 2.88; H11 -1.24 -2.53 2.63; C12 0.14 -1.79 4.22; H13 -0.43 -1.99 5.12; C14 1.41 -1.16 4.13; H15 2.01 -0.79 4.96; C16 1.76 -1.07 2.74; H17 2.69 -0.64 2.36; C18 0.76 -1.72 1.92; H19 1.32 -2.97 1.41; Al(s) 0.14 -0.13 0.16; Ni(s) 0.96 -2.45 0.03"}}, "notes": ["Ni(CH2CHCH2)(Cp)* is taken as it lands from the gas, with no full bond from its Ni to the slab. A form with one may be much lower, and may be the one in which it lands on another face.", "In RPBE the reactant lies above the free molecule at this structure, so that method's rates here mean little."], "doubts": ["Some of these results are doubtful; see the notes after them."], "notes_on_the_results": {"doubts": ["Ni(cyclo[CCHCHCHCH])(CH2CHCH2)* has a ring that lies on the slab, and holds its Ni by only one carbon, so it's well on the way to splitting."]}, "run_times": ["a search for a fragment's poses with the learned potential PET-MAD (83 atoms): 592 s on 16 vCPUs (AMD EPYC).", "a search for a step's saddles with the learned potential PET-MAD (83 atoms): 1,700 s on 16 vCPUs (AMD EPYC).", "rev-vdW-DF2 search for a saddle and its ends in our DFT code, with the learned potential PET-MAD choosing the steps, 2 runs (83 atoms): 516 to 960 s each on 16 vCPUs (AMD EPYC).", "rev-vdW-DF2 relaxation of a slab in our DFT code (64 atoms): 23 s on 16 vCPUs (AMD EPYC).", "rev-vdW-DF2 single point on a slab in our DFT code, with a search for lower electronic states, 3 runs (64 to 83 atoms): 13 to 256 s each on 16 vCPUs (AMD EPYC).", "r²SCAN+rVV10 single point on a slab in our DFT code, with a search for lower electronic states, 2 runs (64 to 83 atoms): 83 to 102 s each on 16 vCPUs (AMD EPYC).", "optB88-vdW single point on a slab in our DFT code, with a search for lower electronic states, 2 runs (64 to 83 atoms): 24 to 29 s each on 16 vCPUs (AMD EPYC).", "RPBE single point on a slab in our DFT code, with a search for lower electronic states, 2 runs (64 to 83 atoms): 21 to 27 s each on 16 vCPUs (AMD EPYC).", "searches for saddles and their ends with a learned potential, and not DFT (83 atoms): 29 s on one shared H100.", "rev-vdW-DF2 force constants of an adsorbate by finite differences in our DFT code, 4 runs (83 atoms): 277 to 421 s each on 16 vCPUs (AMD EPYC)."]}